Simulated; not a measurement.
{"formula": "Y3AlO6", "space_group": "R-3", "property": "Bader charges", "method": {"name": "r²SCAN, with Bader's analysis of the density", "program": "our DFT code", "known_error": "In our tests on over 100 crystals, our DFT code's and VASP's mean charges of an element differed by 0.01 e in the median, and by about 0.3 e at most, in perchlorates, where our DFT code's match a calculation with all the electrons."}, "notes": ["A Bader charge is not an oxidation state: in a salt it's usually smaller, and in an alloy it also counts how the atoms share the space.", "Our own script averages the atoms' charges, and gives any maximum of the density on a bond between two like atoms of a non-metal or metalloid to those atoms.", "The remaining notes are on the crystal's structure and ground state.", "The gap in r²SCAN is typically 20 to 30% too narrow, by our tests."], "structure": {"cell": {"a": 9.245, "c": 10.576}, "sites": [["Y", "18f", 0.042, 0.2681, 0.2023], ["Al", "3a", 0, 0, 0], ["Al", "3b", 0, 0, 0.5], ["O", "18f", 0.0273, 0.1809, 0.8911], ["O", "18f", 0.0284, 0.1955, 0.4033]], "relaxed_in": "r²SCAN", "starting_structure": "a calculated one from the Materials Project"}, "values": {"mean_charges_e": {"Y": 2.2, "Al": 2.59, "O": -1.53}, "mean_basin_volumes_Å3": {"Y": 12.7, "Al": 3.4, "O": 14.9}}, "ground_state": {"method": "r²SCAN", "program": "our DFT code", "energy_above_hull_meV_per_atom": 59, "magnetic_order": "none"}, "notes_on_the_results": {"notes": ["The remaining notes are on the crystal's structure and ground state.", "Another structure of this formula, one from the Materials Project in space group Cmc2_1, lies 43 meV per atom below the crystal."]}, "run_times": {"this_property": ["Our DFT code, r²SCAN single point with Bader charges (20 atoms, 160 k-points): 6 s on 16 vCPUs (AMD EPYC)."]}}